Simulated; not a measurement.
{"formula": "TiV5Au2", "space_group": "P-4m2", "property": "a calculation that gave no result", "of": {"calculation": "magnetocrystalline anisotropy", "settings": {"functional": "r2SCAN", "self-consistent": false}}, "method": {"name": "magnetocrystalline anisotropy, for the crystal as relaxed in r²SCAN", "program": "dft"}, "notes": ["The remaining notes are on the crystal's structure and ground state.", "r²SCAN can give a metal moments that are too large, or that the real one lacks, and can choose the wrong order."], "caution": "The crystal's structure or ground state is in some doubt; see the notes after the results.", "structure": {"cell": {"a": 4.909, "c": 4.938}, "sites": [["Ti", "1a", 0, 0, 0], ["V", "1d", 0, 0, 0.5], ["V", "4k", 0.2478, 0.5, 0.2573], ["Au", "2g", 0, 0.5, 0.7529]], "relaxed_in": "r²SCAN", "starting_structure": "a calculated one from the Open Quantum Materials Database"}, "ground_state": {"method": "r²SCAN", "program": "dft", "energy_above_hull_meV_per_atom": 15, "magnetic_order": "antiferromagnetic"}, "notes_on_the_results": {"notes": ["The anisotropy is not settled, since the spins' response to spin–orbit coupling comes out unstable. An unstable response may be the method's fault, or the calculated collinear order may be no minimum.", "The remaining notes are on the crystal's structure and ground state.", "In its magnetic order, a distortion strains the crystal by up to 0.3%, which is averaged out in the structure that is given."]}, "run_times": {"this_calculation": ["r²SCAN single point with force-theorem magnetic anisotropy, stopped by an error, 3 runs (8 atoms, 384 k-points, spin-polarised): 59 s to 2.7 min each on 16 vCPUs (AMD EPYC), summing to 4.9 min."]}}